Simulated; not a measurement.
{"formula": "Ca3Ta3VN8", "space_group": "R-3m", "property": "Bader charges", "method": {"name": "r²SCAN, with Bader's analysis of the density", "program": "our DFT code", "known_error": "In our tests on over 100 crystals, our DFT code's and VASP's mean charges of an element differed by 0.01 e in the median, and by about 0.3 e at most, in perchlorates, where our DFT code's match a calculation with all the electrons."}, "notes": ["Sites are numbered by element in the order of the structure's list, and are given only where an element's atoms differ by 0.05 e or more.", "A Bader charge is not an oxidation state: in a salt it's usually smaller, and in an alloy it also counts how the atoms share the space.", "Our own script averages the atoms' charges, and gives any maximum of the density on a bond between two like atoms of a non-metal or metalloid to those atoms.", "Electrons between the atoms, as in an electride, count as an atom's unless the density has a maximum there.", "The values leave out spin–orbit coupling.", "The remaining notes are on the crystal's structure and ground state.", "r²SCAN can give a metal moments that are too large, or that the real one lacks, and can choose the wrong order."], "caution": "The crystal's structure or ground state is in some doubt; see the notes after the results.", "values": {"mean_charges_e": {"Ca": 1.44, "Ta": 2.53, "V": 1.81, "N": -1.72}, "charges_of_unlike_sites_e": {"N1": -1.81, "N2": -1.69}, "mean_basin_volumes_Å3": {"Ca": 11.5, "Ta": 10.0, "V": 7.9, "N": 14.1}}, "structure": {"cell": {"a": 6.206, "c": 16.7}, "sites": [["Ca", "9d", 0.5, 0, 0.5], ["Ta", "9e", 0.5, 0, 0], ["V", "3a", 0, 0, 0], ["N", "6c", 0, 0, 0.2622], ["N", "18h", 0.166, 0.834, 0.0656]], "relaxed_in": "r²SCAN", "starting_structure": "a calculated one from the Alexandria database"}, "ground_state": {"method": "r²SCAN", "program": "our DFT code", "energy_above_hull_meV_per_atom": 81, "magnetic_order": "ferromagnetic", "kind_of_order_is_decided_in_this_method": false}, "notes_on_the_results": {"notes": ["The remaining notes are on the crystal's structure and ground state.", "The magnetic order is undecided, since the lowest states are too close to rank with confidence.", "A distortion to a lower symmetry shifts atoms by up to 0.02 Å, which is averaged out in the structure that is given.", "Without a U, r²SCAN may turn an insulating nitride with moments into a metal: in our tests HSE06 opened a gap of over 0.3 eV in 12 of 40 such metals."]}, "run_times": {"this_property": ["Our DFT code, r²SCAN single point with Bader charges (15 atoms, 8×8×8 k-mesh, spin-polarised): 1.9 min on 16 vCPUs (AMD EPYC)."]}}